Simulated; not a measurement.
{"material": "amorphous Si₈₀Al₂₀ oxide", "family": "silicate glasses and oxynitrides", "design": {"base": "Si", "second": "Al", "second_percent": 20, "third": null, "third_percent": 0, "fourth": null, "fourth_percent": 0, "nitrogen": 0}, "nominal_atomic_percent": {"Al": 6.9, "O": 65.52, "Si": 27.59}, "method": "One cell of this glass, which learned potentials quenched from the melt and DFT then relaxed. One cell's values scatter about the glass's. Springs kept the hot anions from pairing. So fast a quench leaves more disorder than a real glass has, and the composition may really crystallise or unmix. VASP then calculated the cells in r²SCAN+rVV10 at one k-point, without spin. A cell counts as relaxed if no force is over 0.15 eV/Å. A learned potential proposes how the ions follow a strain or a field, and directions in which it slides are pinned. That can leave one cell's modulus a fifth too high. The moduli are Voigt's averages, an upper bound. Neighbours are counted within 1.32 times the cation's usual distance to its three nearest anions, and their means are over the cations. The mean bond length averages each kind of bond's median. The formation energy is from the elements' crystals and molecules, whose runs had their own cutoff and k-meshes, with no correction. The electrons' responses are plain r²SCAN's. The spectrum is of independent electrons on a finer mesh, with the empty bands raised by HSE06's shift. Tauc's line is fitted where α is 30,000 to 200,000 per cm, and no gap is given where it ends well below the cells' lowest transitions. The index is at 633 nm, from ε∞ in a finite field, with that spectrum's dispersion.", "check_against_measurements": {"summary": "Against measurements on dense films and bulk glasses of oxides and oxynitrides, this method's mean error, and its root-mean-square error in a change, were: density 1% low and 5% (45 cases); Young's modulus 18% low and 21% (29 cases); index 1% high and 3% (34 cases); dielectric constant κ 3% low and 37% (76 cases); Tauc gap 13% low and 23% (31 cases, and 1 with no value). Over amorphous materials of all sorts, they were 1% high and 2% for 50 bond lengths, and 1% high and 13% for 53 coordination numbers. No formation energy or thermal conductivity was compared.", "properties": {"density": {"bar": "met", "least_change_taken_as_resolved": "12%"}, "Young's modulus": {"bar": "missed, with an error in a change of 21% (23% among films), against a bar of 11% and 64% for predicting no change", "least_change_taken_as_resolved": "26%"}, "refractive index": {"bar": "missed, with an error in a change of 4.1% among films, against a bar of 3.5% and 19% for predicting no change", "least_change_taken_as_resolved": "7%"}, "dielectric constant κ": {"bar": "missed, with an error in a change of 37% (45% among films), against a bar of 15% and 90% for predicting no change", "least_change_taken_as_resolved": "57%"}, "Tauc gap": {"bar": "missed, with an error in a change of 23%, against a bar of 9% and 39% for predicting no change", "least_change_taken_as_resolved": "26%"}, "mean bond length": {"bar": "missed, with an error in a change of 2.7% among films, against a bar of 2% and 22% for predicting no change", "least_change_taken_as_resolved": "4%"}, "mean coordination number": {"bar": "missed, with an error in a change of 13% (15% among films), against a bar of 10% and 69% for predicting no change", "least_change_taken_as_resolved": "17%"}}}, "atoms_in_the_cell": {"Al": 8, "O": 68, "Si": 28}, "density_g_per_cm3": 2.338, "youngs_modulus_gpa": 78.488, "mean_coordination": 4.028, "mean_bond_length_angstrom": 1.651, "formation_energy_ev_per_atom": -3.019, "static_dielectric_constant": 4.405, "refractive_index": 1.493, "tauc_gap_ev": 7.091, "bulk_modulus_gpa": 49.201, "shear_modulus_gpa": 31.799, "electronic_dielectric_constant": 2.205, "hse06_gap_between_levels_at_gamma_ev": 6.454, "failures": [], "structure_from_the_learned_potential": {"cubic_cell_side_angstrom": 11.425, "positions_angstrom": {"Al": [[9.188, 2.959, 2.912], [9.107, 10.846, 6.547], [6.453, 11.141, 5.833], [5.465, 5.149, 2.824], [4.813, 7.561, 3.849], [2.176, 1.672, 3.725], [7.657, 8.219, 5.461], [5.249, 4.157, 10.994]], "O": [[8.877, 2.917, 4.603], [2.265, 10.368, 11.24], [6.127, 6.846, 2.75], [0.442, 8.973, 1.007], [5.295, 2.269, 5.904], [7.807, 0.827, 6.075], [10.902, 6.835, 2.123], [3.674, 4.343, 5.973], [2.964, 0.114, 3.41], [3.523, 2.797, 3.891], [3.126, 0.91, 6.282], [1.582, 5.461, 7.17], [10.114, 1.267, 6.265], [3.741, 3.483, 10.558], [5.268, 11.327, 7.269], [1.784, 5.658, 4.56], [5.864, 7.568, 5.384], [3.519, 6.945, 6.089], [8.474, 7.281, 6.604], [6.555, 2.967, 11.091], [5.511, 5.75, 10.37], [0.236, 3.414, 0.166], [11.231, 11.226, 3.303], [10.074, 5.439, 0.018], [2.638, 1.1, 9.872], [11.406, 0.08, 0.655], [2.2, 3.253, 8.45], [1.011, 1.931, 5.066], [9.754, 1.585, 2.098], [9.239, 10.464, 1.7], [0.222, 8.724, 3.717], [1.152, 2.265, 2.406], [1.3, 10.446, 5.386], [4.979, 8.719, 7.569], [8.529, 3.109, 7.255], [0.861, 0.684, 7.399], [5.332, 11.088, 4.598], [7.646, 8.453, 1.207], [4.491, 0.527, 0.138], [11.402, 9.889, 9.966], [3.94, 9.003, 3.828], [8.896, 9.607, 10.62], [3.929, 6.039, 3.218], [9.449, 10.607, 8.216], [9.562, 3.474, 9.745], [7.535, 7.071, 9.079], [10.12, 10.047, 5.413], [7.815, 3.54, 2.069], [4.313, 10.384, 9.574], [0.022, 3.293, 7.173], [6.174, 1.488, 1.879], [7.55, 9.833, 6.136], [1.964, 7.337, 2.408], [5.102, 10.47, 2.134], [7.154, 4.485, 8.856], [8.475, 6.091, 2.075], [1.693, 4.789, 2.023], [8.104, 8.14, 3.811], [0.346, 4.828, 9.407], [9.94, 8.068, 8.739], [4.481, 2.114, 8.399], [10.508, 4.228, 2.347], [5.728, 4.262, 4.261], [5.473, 6.171, 7.726], [2.786, 10.143, 7.502], [9.449, 5.495, 8.156], [5.386, 4.152, 1.419], [6.959, 10.879, 0.361]], "Si": [[8.879, 7.025, 8.121], [0.66, 10.205, 11.399], [0.225, 1.851, 6.439], [1.962, 11.222, 6.618], [6.603, 2.921, 1.261], [4.241, 10.577, 3.52], [10.755, 4.263, 10.531], [1.007, 4.239, 8.062], [3.401, 11.295, 10.592], [8.685, 4.106, 8.507], [6.403, 5.914, 9.058], [2.625, 5.564, 5.952], [4.31, 10.094, 8.013], [2.283, 5.897, 3.035], [4.551, 3.401, 4.94], [9.953, 5.677, 1.608], [4.954, 7.322, 6.758], [7.665, 7.45, 2.457], [11.4, 10.126, 4.479], [8.199, 9.868, 0.61], [10.412, 0.156, 1.946], [4.484, 1.402, 6.979], [0.63, 3.576, 1.736], [3.251, 2.527, 9.404], [9.913, 9.584, 9.353], [8.759, 2.173, 5.988], [5.704, 0.125, 1.124], [0.518, 8.048, 2.302]]}}, "structure_relaxed_by_dft": {"cubic_cell_side_angstrom": 11.407, "positions_angstrom": {"Al": [[9.181, 2.963, 2.899], [9.098, 10.839, 6.525], [6.439, 11.125, 5.832], [5.463, 5.147, 2.821], [4.803, 7.549, 3.846], [2.175, 1.671, 3.72], [7.652, 8.213, 5.449], [5.222, 4.153, 10.985]], "O": [[8.876, 2.925, 4.59], [2.267, 10.345, 11.24], [6.112, 6.845, 2.74], [0.425, 8.952, 0.992], [5.298, 2.275, 5.907], [7.79, 0.83, 6.049], [10.888, 6.816, 2.112], [3.664, 4.336, 5.964], [2.947, 0.113, 3.408], [3.529, 2.787, 3.884], [3.123, 0.92, 6.296], [1.572, 5.457, 7.157], [10.095, 1.251, 6.244], [3.708, 3.483, 10.561], [5.266, 11.315, 7.271], [1.773, 5.653, 4.544], [5.861, 7.568, 5.37], [3.514, 6.939, 6.07], [8.473, 7.274, 6.586], [6.526, 2.958, 11.068], [5.498, 5.74, 10.353], [0.233, 3.397, 0.162], [11.223, 11.206, 3.298], [10.044, 5.419, 0.011], [2.628, 1.091, 9.857], [11.384, 0.077, 0.647], [2.189, 3.239, 8.426], [1.02, 1.926, 5.063], [9.745, 1.588, 2.093], [9.22, 10.449, 1.709], [0.231, 8.701, 3.708], [1.151, 2.252, 2.404], [1.302, 10.425, 5.383], [4.982, 8.704, 7.563], [8.517, 3.095, 7.242], [0.851, 0.676, 7.397], [5.298, 11.058, 4.618], [7.631, 8.442, 1.189], [4.477, 0.536, 0.159], [11.402, 9.878, 9.933], [3.914, 8.981, 3.824], [8.899, 9.61, 10.602], [3.928, 6.026, 3.22], [9.441, 10.599, 8.194], [9.543, 3.447, 9.726], [7.52, 7.061, 9.058], [10.102, 10.019, 5.4], [7.811, 3.544, 2.051], [4.312, 10.368, 9.574], [0.007, 3.286, 7.16], [6.169, 1.491, 1.893], [7.541, 9.822, 6.128], [1.97, 7.323, 2.382], [5.106, 10.451, 2.15], [7.137, 4.471, 8.836], [8.457, 6.085, 2.069], [1.695, 4.776, 2.012], [8.092, 8.14, 3.796], [0.343, 4.82, 9.393], [9.929, 8.056, 8.728], [4.48, 2.12, 8.406], [10.494, 4.22, 2.34], [5.73, 4.265, 4.259], [5.46, 6.152, 7.704], [2.792, 10.13, 7.498], [9.434, 5.482, 8.149], [5.373, 4.146, 1.421], [6.947, 10.871, 0.361]], "Si": [[8.867, 7.014, 8.107], [0.66, 10.186, 11.374], [0.223, 1.843, 6.43], [1.962, 11.205, 6.614], [6.592, 2.918, 1.256], [4.219, 10.554, 3.523], [10.733, 4.243, 10.51], [0.998, 4.232, 8.045], [3.397, 11.279, 10.59], [8.668, 4.09, 8.493], [6.387, 5.901, 9.039], [2.614, 5.56, 5.938], [4.317, 10.08, 8.012], [2.284, 5.886, 3.022], [4.552, 3.4, 4.936], [9.933, 5.664, 1.601], [4.949, 7.311, 6.741], [7.648, 7.446, 2.444], [11.389, 10.101, 4.471], [8.189, 9.861, 0.605], [10.4, 0.155, 1.945], [4.485, 1.411, 6.984], [0.633, 3.561, 1.729], [3.235, 2.527, 9.397], [9.908, 9.576, 9.331], [8.745, 2.171, 5.969], [5.696, 0.128, 1.136], [0.522, 8.03, 2.288]]}}, "run_times": ["melt and quench on the learned potential PET-MAD-S 1.6 (with VASP's single points, to correct its pressure), 5 runs (96 to 104 atoms): 5,149 to 7,166 s each on 4 vCPUs (AMD EPYC).", "r²SCAN+rVV10 relaxation in VASP, 6 runs (96 to 104 atoms): 225 to 411 s each on 16 vCPUs (AMD EPYC, Intel Xeon).", "r²SCAN response to a field in VASP, 4 runs (96 to 104 atoms): 1,083 to 2,216 s each on 16 vCPUs (AMD EPYC).", "r²SCAN response to a field in VASP (again, by damped steps, as the Born charges had missed their sum rule), 2 runs (96 to 104 atoms): 1,310 to 2,648 s each on 16 vCPUs (AMD EPYC).", "r²SCAN+rVV10 force constants in VASP, 4 runs (96 to 104 atoms): 459 to 755 s each on 16 vCPUs (AMD EPYC).", "r²SCAN+rVV10 elastic constants in VASP, 6 runs (96 to 104 atoms): 609 to 1,223 s each on 16 vCPUs (AMD EPYC, Intel Xeon).", "HSE06 levels in VASP, 4 runs (96 to 104 atoms): 126 to 217 s each on 16 vCPUs (AMD EPYC).", "r²SCAN optical spectrum in VASP, 4 runs (96 to 104 atoms): 370 to 792 s each on 16 vCPUs (AMD EPYC, Intel Xeon).", "melt and quench on the learned potential PET-MAD-S 1.6 (104 atoms): 3,720 s on 4 vCPUs (Intel Xeon)."]}